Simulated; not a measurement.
{"series": "The residual resistivity of Ta (bcc) with C between the sites", "what_changes": "their number", "about": "These values are gathered from the members' own records, and the series may have further members that aren't given here. A pair of members is compared in the methods that have both. The methods disagree on it if two put it in opposite orders, each by more than any stated margin, and it's otherwise too close to tell if one is within that margin. Signs are counted likewise. A percentage is null where the mean size is within the margin. Agreement between methods doesn't show that they're right.", "quantities": [{"quantity": "the residual resistivity, in µΩ·cm", "methods_and_checks": ["The Kubo–Greenwood formula on plane-wave DFT in VASP, with our own extrapolation from an added scattering rate η to none, in three random supercells of about 200 sites, with their atoms at rest after relaxations by a learned potential and then PBEsol. That potential alone chose the place between the sites. The cells' scatter leaves a value unsure by several per cent or more, in all the methods alike, so close members' order is unsure. We didn't calculate whether a crystal would hold so much disorder. We compared about 680 of our results with about 3 defects for each 100 sites, in PBEsol, with the dilute limit by another method and program, which they needn't match exactly. In hosts with ample carriers, about 530 defects with no spin gave a median of 0.99 times that limit, with four fifths between 0.78 and 1.22 times, and all between 0.3 and 2.5. Another 70 weak scatterers, whose limit is under 5 µΩ·cm, gave 0.8 to 2.3 times, and 34 that were run with spin 0.2 to 1.9. In semimetals and other hosts with few carriers, 46 gave 0.1 to 3.3 times. That leaves out the cases that we call unresolved and ten whose guests lay in another place, and no larger amount was compared. The functionals share these errors, so their spread is no bound on them. This method narrowly passed its lab check on crystals. r²SCAN (or PBEsol, for three with moments) was off by a factor of 1.32 on average, where our limit for passing is 1.35, against the measured residual resistivities of 21 crystals with 2 to 26% of vacancies or solutes. It gave 0.6 to 1.3 times the measured value, but 3.5 times for one nitride whose perfect crystal is unstable. It put in the right order all ten pairs that differ only in amount, and whose measured values differ by over 20%. None had interstitials or exchanged atoms, and none was of NiAl, TiN, Ru, Mo, Rh or Ir."], "members": [{"member": "3.0 for each 100 of all its sites", "r²SCAN": 15.6, "PBEsol": 15.2, "LDA": 15.1}, {"member": "6.0 for each 100 of all its sites", "r²SCAN": 31.0, "PBEsol": 29.6, "LDA": 29.2}, {"member": "12.0 for each 100 of all its sites", "r²SCAN": 65.7, "PBEsol": 61.5, "LDA": 59.5}], "agreement": {"margin": 2.0, "all methods": {"on_each_member's_sign": {"agree": 3, "disagree": 0}, "on_each_pair's_order": {"agree": 3, "disagree": 0}}, "PBEsol against r²SCAN": {"on_each_member's_sign": {"agree": 3, "disagree": 0}, "on_each_pair's_order": {"agree": 3, "disagree": 0}, "mean_difference": -2.0, "mean_absolute_difference_as_percent_of_the_mean_size": 5.3, "mean_absolute_difference_in_changes_between_members_as_percent_of_their_mean_size": 7.6}, "LDA against r²SCAN": {"on_each_member's_sign": {"agree": 3, "disagree": 0}, "on_each_pair's_order": {"agree": 3, "disagree": 0}, "mean_difference": -2.83, "mean_absolute_difference_as_percent_of_the_mean_size": 7.6, "mean_absolute_difference_in_changes_between_members_as_percent_of_their_mean_size": 11.4}}}]}